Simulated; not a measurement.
{"reaction": "InH2(tBu) → InH3 + Me2C=CH2", "what": "β-Hydride elimination from tBu in (tert-butyl)dihydridoindium, in the gas", "ligands": {"tBu": "tert-butyl"}, "about": "Each species is calculated as one uncharged molecule in vacuum, in its lowest form found, whatever its form in a real solid, liquid or vapour. Molecules are chosen to fill series, and some have never been made.", "series": ["β-Hydride elimination from tBu in MH2(tBu), in the gas", "β-Hydride elimination from X in InH2X, in the gas", "β-Hydride elimination from tBu in In(tBu)Z2, in the gas"], "method": {"program": "The DFT code, in Gaussian basis sets, with all electrons and scalar relativity (X2C).", "structures": "Shapes, conformers and spins were searched with the learned potential OrbMol-v2. The lowest few of each spin were then relaxed in PBE0-D3(BJ), which also gave the harmonic vibrations. That used x2c-TZVPPall on C and H, and the energies' basis on other atoms.", "energies": "Single points on those structures, each with a search for lower electronic states, in x2c-TZVPPall (quadruple zeta from K on) with added diffuse functions, and with no counterpoise correction. Open shells are unrestricted, and so is a singlet where that lowers it. Each species has the spin that is lowest in ωB97M-V, which is the main method. ωB97M(2) is a double hybrid.", "CCSD(T)": "On restricted Hartree–Fock orbitals, in x2c-TZVPPall, plus MP2's change on going to x2c-QZVPPall with added diffuse functions. Hf to Hg instead have cc-pwCVTZ-PP and cc-pwCVQZ-PP, with core potentials. The valence is correlated, with any shells just under it, and the rest is frozen. It isn't extrapolated to a complete basis.", "thermal_terms": "An ideal gas at 1 bar, of rigid rotors with PBE0-D3(BJ)'s unscaled harmonic vibrations. The entropy of modes under about 100 cm⁻¹ is damped by Grimme's formula. Only one conformer counts, so entropies and free energies of floppy molecules are rough. All the methods share these terms, and the spin–orbit shift.", "charges_and_bond_orders": "Intrinsic charges and spin populations come from the DFT code's own form of intrinsic atomic orbitals, and bond orders are Wiberg–Mayer indices in similar orbitals.", "spin_orbit_coupling": "Its shift is that of self-consistent two-component PBE0, in a triple-zeta basis with spin–orbit core potentials on heavy atoms. A light degenerate radical has its first-order lowering instead, and a free F, Cl or Br atom has its hydride's shift plus that lowering (an atom's from the DFT code's built-in PBE atom)."}, "check_against_measurements": "This kind of step is unchecked, as the check had no such case. On 16 measured enthalpies of reductive elimination (of H2, CH4, SiH4 or a halogen, mostly from groups 13 and 14), ωB97M-V is off by a mean of 11 kJ/mol (3.7%), and passes the marks that were set beforehand.", "check_of_the_search": "Of 139 random reactions that were searched again, with 2.5 times the effort and other random starts, 0 of 263 species and 2 of 32 saddles came out over 4 kJ/mol lower. The largest fall in a barrier was 41 kJ/mol (13%). The reaction enthalpies moved by a mean of 0.1 kJ/mol (0.04%). That leaves out 1 whose repeat hadn't ended.", "products_less_reactants": {"enthalpy_at_298_K_kJ_per_mol": {"ωB97M-V": 66.9, "PBE0-D3(BJ)": 76.6, "r²SCAN-D4": 69.4, "ωB97M(2)": 71.7, "CCSD(T)": 72.3}, "agreement": "The 5 values agree on its sign. They span 10 kJ/mol, or 15% of ωB97M-V's.", "its_parts_kJ_per_mol": {"ωB97M-V electronic energy": 83.0, "spin–orbit shift": 0.0, "PBE0-D3(BJ) zero-point energy": -17.8, "heating to 298 K": 1.7}, "PBE0-D3(BJ)_entropy_at_298_K_J_per_mol_K": 135, "ωB97M-V_Gibbs_energy_at_1_bar_kJ_per_mol": {"298 K": 27, "500 K": -2, "700 K": -29}, "D3(BJ)_dispersion's_part_of_PBE0's_value_kJ_per_mol": 11.5}, "barrier": {"path": "One step, in the reactant's spin, in which a hydrogen moves from the ligand's β carbon to the centre, through a four-membered ring. No other mechanism was searched, and one may be faster.", "search": "It's the lowest found in 16 tries with the learned potential OrbMol-v2, refined in PBE0-D3(BJ). Only the potential's own saddle, which lies close by, was followed downhill to both sides.", "check_against_measurements": "This reaction counts as unchecked, as the check had too few cases like it. A check on 9 measured activation energies (of β-hydride elimination from alkyls of B, Al and Ga, and of the decay of SiH4, Si2H6 and GeH4) missed its marks, as only 5 gave a saddle in PBE0. With ωB97M-V added for such saddles, 9 of the same cases give one, and ωB97M-V is off by a mean of 10 kJ/mol (6.3%), and most on Si2H6, whose saddle lies under its products. Its changes between like molecules are 83% off, and too few are clear for a verdict.", "from_the_separate_reactants_to_the_saddle_without_tunnelling": {"enthalpy_at_298_K_kJ_per_mol": {"ωB97M-V": 150.1, "PBE0-D3(BJ)": 143.1, "r²SCAN-D4": 131.5, "ωB97M(2)": 151.0, "CCSD(T)": 150.5}, "agreement": "The 5 values agree on its sign. They span 20 kJ/mol, or 13% of ωB97M-V's.", "its_parts_kJ_per_mol": {"ωB97M-V electronic energy": 162.2, "spin–orbit shift": 0.2, "PBE0-D3(BJ) zero-point energy": -10.3, "heating to 298 K": -2.1}, "PBE0-D3(BJ)_entropy_at_298_K_J_per_mol_K": -18, "ωB97M-V_Gibbs_energy_at_1_bar_kJ_per_mol": {"298 K": 155, "500 K": 158, "700 K": 161}, "D3(BJ)_dispersion's_part_of_PBE0's_value_kJ_per_mol": -0.2}, "saddle_in_PBE0-D3(BJ)": {"imaginary_wavenumber_cm⁻¹": 989, "breaking": [{"bond": "C–H", "length_Å": 1.639, "order": 0.35}, {"bond": "In–C", "length_Å": 2.383, "order": 0.48}], "forming": [{"bond": "In–H", "length_Å": 1.863, "order": 0.52}], "moving_hydrogen's_intrinsic_charge_e": -0.09, "centre's_intrinsic_charge_e": 0.48, "atoms_Å": "In 0.000 0.000 0.000; H -0.661 -0.586 -1.451; H -0.229 -0.059 1.682; C 1.786 1.631 -0.520; C 0.531 2.278 -0.456; C -0.110 2.723 -1.749; C 0.235 3.142 0.746; H 2.246 1.459 -1.487; H 2.492 1.758 0.293; H 1.846 0.014 -0.257; H 0.263 3.714 -2.042; H 0.100 2.034 -2.568; H -1.194 2.806 -1.659; H 0.683 2.744 1.658; H -0.838 3.240 0.925; H 0.627 4.157 0.597"}}, "rates": {"method": "Transition-state theory for this one path, with no tunnelling or recrossing. It's capped where the step or its reverse would outrun the collisions of hard spheres 5 Å across. It's the forward rate alone, in the high-pressure limit, so a small molecule at a reactor's pressure can be far slower, and a surface far faster. The rates aren't checked against measurements, and an error of 10 kJ/mol changes one 8-fold at 300 °C. The methods share their entropies, whose error can be tenfold too, and isn't in the spread.", "200 °C": {"log10_of_the_rate_per_s": {"ωB97M-V": -4.4, "PBE0-D3(BJ)": -3.7, "r²SCAN-D4": -2.4, "ωB97M(2)": -4.5, "CCSD(T)": -4.5}, "spread_across_methods_in_powers_of_ten": 2.2, "in_ωB97M-V": {"set_by": "the saddle", "ΔH_kJ_per_mol": 149, "log10_of_the_prefactor_of_exp(−ΔH/RT)_per_s": 12.1}}, "300 °C": {"log10_of_the_rate_per_s": {"ωB97M-V": -1.4, "PBE0-D3(BJ)": -0.8, "r²SCAN-D4": 0.3, "ωB97M(2)": -1.5, "CCSD(T)": -1.5}, "spread_across_methods_in_powers_of_ten": 1.8, "in_ωB97M-V": {"set_by": "the saddle", "ΔH_kJ_per_mol": 149, "log10_of_the_prefactor_of_exp(−ΔH/RT)_per_s": 12.2}}, "400 °C": {"log10_of_the_rate_per_s": {"ωB97M-V": 0.7, "PBE0-D3(BJ)": 1.2, "r²SCAN-D4": 2.1, "ωB97M(2)": 0.6, "CCSD(T)": 0.7}, "spread_across_methods_in_powers_of_ten": 1.5, "in_ωB97M-V": {"set_by": "the saddle", "ΔH_kJ_per_mol": 149, "log10_of_the_prefactor_of_exp(−ΔH/RT)_per_s": 12.2}}}, "species": [{"species": "InH2(tBu)", "name": "(tert-butyl)dihydridoindium", "formula": "C4H11In", "spin": "singlet", "starts_relaxed": {"by the learned potential": 24, "by DFT, until clearly higher": 1}, "in_PBE0-D3(BJ)": {"bonds_to_the_centre": [{"ligand": "H", "count": 2, "distances_Å": {"In–H": 1.736}, "bond_order": 0.92, "relaxed_force_constant_N_per_m": 179, "ligand's_intrinsic_charge_e": -0.18}, {"ligand": "tBu", "count": 1, "distances_Å": {"In–C": 2.194}, "bond_order": 0.8, "relaxed_force_constant_N_per_m": 167, "ligand's_intrinsic_charge_e": -0.26}], "angles_degrees": {"C–In–H": [119, 121], "H–In–H": [120]}, "centre's_charge_e": {"intrinsic": 0.63, "Bader": 1.12}, "dipole_moment_D": 0.74, "highest_filled_level_eV": -6.58, "orbital_gap_eV": 4.99, "zero_point_energy_kJ_per_mol": 344.6, "entropy_at_298_K_J_per_mol_K": 383, "strongest_harmonic_infrared_bands_[cm⁻¹,km/mol]": [[498, 118], [593, 240], [1768, 558], [2990, 192], [3065, 44]], "atoms_Å": "In 0.000 0.000 0.000; H -0.880 -0.959 -1.148; H 0.182 -0.566 1.632; C 2.429 1.646 -0.730; C 0.932 1.899 -0.585; C 0.367 2.394 -1.907; C 0.700 2.940 0.502; H 2.942 2.578 -1.008; H 2.884 1.296 0.201; H 2.655 0.915 -1.513; H 0.862 3.329 -2.206; H 0.517 1.674 -2.715; H -0.704 2.602 -1.846; H 1.093 2.621 1.470; H -0.361 3.174 0.632; H 1.204 3.881 0.237"}}, {"species": "InH3", "name": "indium trihydride", "formula": "H3In", "spin": "singlet", "starts_relaxed": {"by the learned potential": 16, "by DFT, until clearly higher": 3}, "in_PBE0-D3(BJ)": {"bonds_to_the_centre": [{"ligand": "H", "count": 3, "distances_Å": {"In–H": 1.725}, "bond_order": 0.94, "relaxed_force_constant_N_per_m": 189, "ligand's_intrinsic_charge_e": -0.18}], "angles_degrees": {"H–In–H": [120]}, "centre's_charge_e": {"intrinsic": 0.55, "Bader": 1.1}, "dipole_moment_D": 0.0, "highest_filled_level_eV": -8.17, "orbital_gap_eV": 6.27, "zero_point_energy_kJ_per_mol": 43.5, "entropy_at_298_K_J_per_mol_K": 229, "strongest_harmonic_infrared_bands_[cm⁻¹,km/mol]": [[603, 333], [622, 185], [1812, 604]], "atoms_Å": "In 0.000 0.000 0.000; H -1.164 -0.651 -1.095; H 1.631 -0.562 -0.040; H -0.467 1.212 1.135"}}, {"species": "Me2C=CH2", "name": "isobutene", "formula": "C4H8", "smiles": "C=C(C)C", "spin": "singlet"}], "run_times": ["search over shapes, conformers and spins, with the learned potential OrbMol-v2, 3 runs (4 to 16 atoms): 14 to 46 s each on 4 vCPUs (AMD EPYC, Intel Xeon).", "PBE0-D3(BJ) relaxations and vibrations, in the DFT code (16 atoms): 108 s on 8 vCPUs (AMD EPYC).", "single points in four functionals, with PBE0's charges and bond orders, in the DFT code, 2 runs (16 atoms): 86 to 98 s each on 8 vCPUs (AMD EPYC).", "PBE0-D3(BJ) relaxations and vibrations, in the DFT code, 2 runs (4 to 12 atoms): 16 to 63 s each on 4 vCPUs (AMD EPYC).", "single points in four functionals, with PBE0's charges and bond orders, in the DFT code, 2 runs (4 to 12 atoms): 23 to 53 s each on 4 vCPUs (AMD EPYC).", "PBE0 single points without and with spin–orbit coupling, in the DFT code, 4 runs (4 to 16 atoms): 4 to 18 s each on 4 vCPUs (AMD EPYC).", "CCSD(T) in a triple-zeta basis, and MP2 in a quadruple-zeta one, in the DFT code, 2 runs (16 atoms): 87 to 100 s each on 16 vCPUs (AMD EPYC).", "CCSD(T) in a triple-zeta basis, and MP2 in a quadruple-zeta one, in the DFT code (4 atoms): 9 s on 4 vCPUs (AMD EPYC).", "CCSD(T) in a triple-zeta basis, and MP2 in a quadruple-zeta one, in the DFT code (12 atoms): 16 s on 8 vCPUs (AMD EPYC).", "search for the saddle point, with the learned potential OrbMol-v2 (16 atoms): 214 s on 4 vCPUs (AMD EPYC).", "PBE0-D3(BJ) saddle search and vibrations, in the DFT code (16 atoms): 100 s on 8 vCPUs (AMD EPYC)."]}